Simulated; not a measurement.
{"formula": "Ru4O3F9", "space_group": "P1", "property": "band gap", "method": {"name": "HSE06, without phonons or spin–orbit coupling", "program": "dft", "known_error": "In our one test on a magnet of a 4d or 5d metal HSE06's gap was about 2 eV wider than the measured one, and in 44 magnetic insulators of 3d metals it missed by 0.7 eV on average."}, "notes": ["Whether the gap is direct is judged in the zone of the magnetic cell, which is twice as large as the crystal's primitive cell and folds its bands.", "The remaining notes are on the crystal's structure and ground state.", "r²SCAN can choose the wrong magnetic order, or give one to a crystal that really has none."], "caution": "The crystal's structure or ground state is in some doubt; see the notes after the results.", "structure": {"cell": {"a": 4.93, "b": 5.384, "c": 16.608, "alpha": 85, "beta": 82.44, "gamma": 62.34}, "sites": [["Ru", "1a", 0, 0, 0], ["Ru", "1a", 0.0874, 0.1104, 0.6209], ["Ru", "1a", 0.2337, 0.2479, 0.2539], ["Ru", "1a", 0.3261, 0.3604, 0.8781], ["Ru", "1a", 0.4703, 0.5125, 0.5101], ["Ru", "1a", 0.6412, 0.6067, 0.1315], ["Ru", "1a", 0.7375, 0.7243, 0.7562], ["Ru", "1a", 0.8259, 0.8917, 0.3761], ["O", "1a", 0.1529, 0.8071, 0.5637], ["O", "1a", 0.1897, 0.2117, 0.9687], ["O", "1a", 0.4494, 0.0946, 0.3451], ["O", "1a", 0.6999, 0.3201, 0.5929], ["O", "1a", 0.9478, 0.5966, 0.8431], ["O", "1a", 1.0173, 0.4009, 0.1625], ["F", "1a", 0.0165, 1.0072, 0.2764], ["F", "1a", 0.0682, 0.4244, 0.6867], ["F", "1a", 0.2041, 0.846, 0.1014], ["F", "1a", 0.2488, 0.2731, 0.5261], ["F", "1a", 0.2635, 0.659, 0.4062], ["F", "1a", 0.3261, 0.6656, 0.941], ["F", "1a", 0.3735, 0.0385, 0.8145], ["F", "1a", 0.4492, 0.4898, 0.2308], ["F", "1a", 0.5194, 0.4902, 0.7775], ["F", "1a", 0.5215, 0.8827, 0.6545], ["F", "1a", 0.585, 0.9435, 0.1872], ["F", "1a", 0.6531, 0.3046, 0.0663], ["F", "1a", 0.6933, 0.7443, 0.4811], ["F", "1a", 0.7731, 0.1255, 0.9014], ["F", "1a", 0.7781, 0.7615, 0.0292], ["F", "1a", 0.8035, 0.2059, 0.4366], ["F", "1a", 0.8841, 0.5536, 0.3204], ["F", "1a", 0.9441, 0.9699, 0.725]], "relaxed_in": "r²SCAN", "starting_structure": "a guess, made by putting other elements into another crystal's structure, and relaxing or resizing it with learned potentials"}, "values": {"band_gap_eV": 1.35, "gap_type": "indirect, but nearly direct", "least_direct_gap_eV": 1.36}, "ground_state": {"method": "r²SCAN", "program": "dft", "energy_above_hull_meV_per_atom": 4, "band_gap_eV": 0.42, "magnetic_order": "antiferromagnetic"}, "notes_on_the_results": {"notes": ["The remaining notes are on the crystal's structure and ground state.", "The ground state leaves out spin–orbit coupling, which is strong on Ru, and can change or remove the moments, and with them the order and any gap."]}, "run_times": {"this_property": ["HSE06 single point with band energies (64 atoms, 12 k-points, bands at 3 k-points, spin-polarised): 3.0 min on 32 vCPUs (AMD EPYC)."]}}